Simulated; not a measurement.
{"step": "CH3CH(CH3)N* → CH3C(CH3)N* + H*", "face": "Cu(111)", "about": "Part of a network of reactions for the thermal atomic layer deposition of Cu on itself. The slab was cut from the crystal at rev-vdW-DF2's lattice (a = 3.608 Å), and is 6.2 Å thick, with its lowest 50% of atoms held. In rev-vdW-DF2's tests of this slab with Cl, CO and an adatom, a finer k-mesh than the energies' moved an energy of adsorption by up to 0.02 eV (1.4%), a wider cell (where the site was the same) by 0.03 eV (2.2%), and more held layers by 0.04 eV (3.0%), where the percentages are of those energies' mean size.", "method": "Plane-wave PAW DFT in our DFT code. rev-vdW-DF2 made the structures and vibrations, from starts that learned potentials proposed, and r²SCAN+rVV10, optB88-vdW and RPBE are single points on those structures. optB88-vdW is close kin to rev-vdW-DF2, so their agreement shows little, and RPBE has no dispersion, so it binds large fragments too weakly. A star marks what is adsorbed. Each fragment is alone in its cell on a clean face, where a film that grows is crowded and rough. Energies are electronic, with no zero-point energy unless they say so. The slab is Cu64, with its lowest 32 atoms held, in a cell of 0.90 nm² by 22.5 Å, with a dipole correction. Its k-mesh is 2×2 shifted for structures and 4×4 shifted for energies, which are extrapolated from a Gaussian smearing of 0.2 eV. Each energy had a search for lower electronic states. rev-vdW-DF2's also tested for a magnet, and the other methods have spin only where it found one. Wavenumbers are with the slab held still, so by the reduced mass the stretch of a bond to one of its atoms is too low, by up to about half where that atom is much the lighter. Reactants and products are each at their lowest found, and apart, from runs that aren't among those timed here. Atoms count as bonded within 1.22 times the sum of their covalent radii plus 0.1 Å, and hollows of different stacking aren't told apart.", "search": "The learned potential PET-MAD began 18 scans and 40 guesses with the bonds half made, and refined the lowest, which it also tried at 24 other places. Another learned potential climbed from 32 copies of the lowest tops. DFT tried 3 of the lowest paths, and a lower one may exist. Moves between sites and conformers are taken to be faster than the step. One calculator jumped between all these structures, which is the likely cause of any warning on its trajectory's energy.", "known_errors": ["Against 15 barriers of small molecules on Ru, Rh, Ir and NiAl, derived from measurements (three are those of functionals that match molecular beams, one of them RPBE), the mean absolute error was 0.41 eV (46% of the mean size) in rev-vdW-DF2, 0.50 (55%) in r²SCAN+rVV10, 0.35 (39%) in optB88-vdW and 0.16 (18%) in RPBE. On average rev-vdW-DF2 put the 7 from the gas 0.56 eV (77%) too low, the 5 splittings on the surface 0.29 eV (31%) too low and the 3 recombinations 0.28 eV (22%) too high. In rev-vdW-DF2, 29 differences between them of over 0.2 eV (0.87 on average) were 58% off, and 86% had the right sign. So rev-vdW-DF2 missed our pass mark (0.2 eV and 25%, with differences under 50% off and 85% right in sign). RPBE met it. Trends between faces are barely tested. No measured case had a halogen, a precursor or a large ligand, or was on Mo or a silicide.", "A random 162 steps were searched again on PET-MAD alone, about three times as hard and from another seed. In rev-vdW-DF2 its top was over 0.1 eV lower (about 14% of a typical barrier) in 24, and that much higher in 11. Only 10 of the lower ones were converged saddles that lead to the products, and those were at most 0.5 eV lower.", "As a test of the program alone, VASP made r²SCAN+rVV10 single points on the same structures for 1099 steps of smaller fragments without spin. Its barriers differed from our DFT code's by a mean 0.004 eV (0.6% of their mean size), and by at most 0.03."], "outcome": "The top is a saddle that was converged on DFT's forces, with a negative curvature along its mode. DFT relaxations from its two sides gave the structures before and after it. Those could stop at 0.05 eV/Å, so either may be a shelf and no true minimum.", "top_above_the_reactants_eV": {"rev-vdW-DF2": 0.96, "r²SCAN+rVV10": 0.88, "optB88-vdW": 1.03, "RPBE": 1.14, "range": "0.26 eV, 26% of their mean size (0.15 eV without RPBE)"}, "reaction_energy_eV": {"rev-vdW-DF2": -0.02, "r²SCAN+rVV10": -0.13, "optB88-vdW": 0.02, "RPBE": -0.04, "range": "0.15 eV, of values near zero (0.15 eV without RPBE)", "signs": "too near zero to tell"}, "rates": {"about": "By transition-state theory, at kT/h over the highest in free energy of the top and the two sides, with no tunnelling, diffusion or count of equivalent paths. Where two fragments meet, a constant is per site, and is to be multiplied by both coverages. The adsorbate's atoms vibrate harmonically on a rigid slab, with imaginary modes and those under 50 cm⁻¹ raised to that, which understates the entropy of what is loosely bound.", "°C": [200, 300, 400], "forward": {"rev-vdW-DF2_zero_point_change_to_the_top_eV": -0.19, "rev-vdW-DF2_prefactor_over_the_top_at_300_°C_per_s": "7.1e+12", "log10_rate_constant_per_s": {"rev-vdW-DF2": [4.5, 6.1, 7.2], "r²SCAN+rVV10": [5.4, 6.8, 7.8], "optB88-vdW": [3.7, 5.4, 6.6], "RPBE": [2.6, 4.5, 5.8], "range": [2.8, 2.3, 2.0], "range_without_RPBE": [1.7, 1.4, 1.2]}}, "backward": {"rev-vdW-DF2_zero_point_change_to_the_top_eV": -0.02, "rev-vdW-DF2_prefactor_over_the_top_at_300_°C_per_s": "5.7e+11", "log10_rate_constant_per_s": {"rev-vdW-DF2": [1.5, 3.3, 4.6], "r²SCAN+rVV10": [1.1, 3.0, 4.3], "optB88-vdW": [1.1, 3.0, 4.3], "RPBE": [-0.6, 1.6, 3.1], "range": [2.1, 1.7, 1.5], "range_without_RPBE": [0.4, 0.3, 0.3]}}}, "in_rev-vdW-DF2": {"apart": {"CH3CH(CH3)N*": "N to 3 Cu", "CH3C(CH3)N*": "N to 3 Cu", "H*": "H to 3 Cu"}, "along_the_path": {"before": {"eV_against_the_top_on_the_structures_mesh": -0.93, "parting_C5–H6_Å": 1.11, "bonded": "N to 3 Cu"}, "top": {"eV_against_the_top_on_the_structures_mesh": 0.0, "parting_C5–H6_Å": 1.57, "bonded": "C to 1 Cu; H to 1 Cu; N to 3 Cu"}, "after": {"eV_against_the_top_on_the_structures_mesh": -0.96, "parting_C5–H6_Å": 3.29, "bonded": "H to 3 Cu; N to 3 Cu"}}, "at_the_top": {"bonds_to_the_slab_Å": {"C5–Cu(s)": [2.29], "H6–Cu(s)": [1.64], "N11–Cu(s)": [1.91, 1.92, 2.07]}, "own_bonds_Å": {"C1–C5": 1.52, "C5–C7": 1.52, "C5–N11": 1.37}, "bader_charge_e": -0.69, "bader_charges_e": {"C1": 0.02, "C5": 0.42, "C7": 0.02, "N11": -1.11}, "work_function_eV": {"clean": 5.02, "with_it": 4.26}, "d_band_centre_of_the_bonded_atoms_when_clean_eV": -2.44, "largest_move_of_a_slab_atom_Å": 0.14, "wavenumbers_cm-1": "1018i 70 104 110 188 208 234 255 308 423 521 561 666 819 905 963 1025 1056 1171 1270 1335 1352 1399 1410 1419 1425 1487 2911 2914 2974 2977 3016 3021", "structure_Å": "C1 0.00 0.00 3.02; H2 -0.66 -0.52 3.73; H3 0.80 0.50 3.58; H4 0.44 -0.76 2.36; C5 -0.83 0.99 2.22; H6 0.34 1.74 1.49; C7 -1.32 2.18 3.04; H8 -0.51 2.65 3.60; H9 -1.79 2.93 2.38; H10 -2.09 1.82 3.74; N11 -1.68 0.48 1.28; Cu(s) -0.26 1.31 0.03; Cu(s) -1.59 -1.03 0.11; Cu(s) -2.94 1.32 0.11"}}, "run_times": ["a search for a fragment's poses with the learned potential PET-MAD (75 atoms): 314 s on 16 vCPUs (AMD EPYC).", "a search for a step's saddles with the learned potential PET-MAD (75 atoms): 1,615 s on 16 vCPUs (Intel Xeon).", "rev-vdW-DF2 search for a saddle and its ends in our DFT code, with the learned potential PET-MAD choosing the steps (75 atoms): 1,187 s on 16 vCPUs (Intel Xeon).", "rev-vdW-DF2 relaxation of a slab in our DFT code (64 atoms): 33 s on 16 vCPUs (AMD EPYC).", "rev-vdW-DF2 single point on a slab in our DFT code, with a search for lower electronic states, 3 runs (64 to 75 atoms): 61 to 472 s each on 16 vCPUs (AMD EPYC, Intel Xeon).", "r²SCAN+rVV10 single point on a slab in our DFT code, with a search for lower electronic states, 2 runs (64 to 75 atoms): 156 to 256 s each on 16 vCPUs (AMD EPYC).", "optB88-vdW single point on a slab in our DFT code, with a search for lower electronic states, 2 runs (64 to 75 atoms): 48 to 51 s each on 16 vCPUs (AMD EPYC).", "RPBE single point on a slab in our DFT code, with a search for lower electronic states, 2 runs (64 to 75 atoms): 42 to 75 s each on 16 vCPUs (AMD EPYC).", "searches for saddles and their ends with a learned potential, and not DFT (75 atoms): 10 s on one shared H100.", "rev-vdW-DF2 force constants of an adsorbate by finite differences in our DFT code, 2 runs (75 atoms): 1,049 to 1,215 s each on 16 vCPUs (AMD EPYC)."]}